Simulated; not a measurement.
{"formula": "Cs2PaTe3O12", "space_group": "R-3m", "property": "Bader charges", "method": {"name": "r²SCAN, with Bader's analysis of the density", "program": "our DFT code", "known_error": "In our tests on over 100 crystals, our DFT code's and VASP's mean charges of an element differed by 0.01 e in the median, and by about 0.3 e at most, in perchlorates, where our DFT code's match a calculation with all the electrons."}, "notes": ["A Bader charge is not an oxidation state: in a salt it's usually smaller, and in an alloy it also counts how the atoms share the space.", "Our own script averages the atoms' charges, and gives any maximum of the density on a bond between two like atoms of a non-metal or metalloid to those atoms.", "Electrons between the atoms, as in an electride, count as an atom's unless the density has a maximum there.", "The values leave out spin–orbit coupling.", "The remaining notes are on the crystal's structure and ground state.", "Few compounds of Pa have been made, so a missing competing phase is likelier than usual."], "caution": "The crystal's structure or ground state is in some doubt; see the notes after the results.", "values": {"mean_charges_e": {"Cs": 0.91, "Pa": 3.0, "Te": 3.32, "O": -1.23}, "mean_basin_volumes_Å3": {"Cs": 37.5, "Pa": 15.8, "Te": 9.1, "O": 15.2}}, "structure": {"cell": {"a": 7.38, "c": 19.116}, "sites": [["Cs", "6c", 0, 0, 0.3817], ["Pa", "3a", 0, 0, 0], ["Te", "9d", 0.5, 0, 0.5], ["O", "18h", 0.1295, 0.8705, 0.1833], ["O", "18h", 0.1366, 0.8634, 0.9328]], "relaxed_in": "r²SCAN", "starting_structure": "a calculated one from the Alexandria database"}, "ground_state": {"method": "r²SCAN", "program": "our DFT code", "energy_above_hull_meV_per_atom": 13, "magnetic_order": "none"}, "notes_on_the_results": {"notes": ["The remaining notes are on the crystal's structure and ground state.", "The ground state's Fermi level lies about 0.7 eV above a gap of about 1.8 eV, with 1 electron between them for every 18 atoms.", "By the formula's charges, its Te has a partly filled s shell, so in the real crystal those ions may split into two valences and open a gap. In our tests BaBiO₃, SrBiO₃ and BiO₂ were metals with one Bi site, but had gaps in lower forms with two."]}, "run_times": {"this_property": ["Our DFT code, r²SCAN single point with Bader charges (18 atoms, 7×7×7 k-mesh): 16 s on 16 vCPUs (Intel Xeon)."]}}